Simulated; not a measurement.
{"material": "amorphous La₀.₉Ti₀.₁O₁.₅₅ on monolayer WSe₂", "family": "amorphous insulators on monolayer channels", "design": {"channel": "WSe2", "host": "La", "guest": "Ti", "share": 0.1, "nitrogen": 0}, "what": "band alignment of amorphous La₀.₉Ti₀.₁O₁.₅₅ and monolayer WSe₂, as the mean of 15 stacks", "method": "A stack is periodic, with one perfect trigonal prismatic sheet of 12 formula units between the two faces of a film of the insulator. The film was melted and quenched alone by the learned potential PET-MAD, with every mass set to 25 u, and four hydrogens on each face, which extra anions balance (two H₂O in an oxide). Restraints kept it within 21 Å, the anions apart, and each hydrogen on an anion near its face. That potential, with D3's dispersion, laid the sheet on the film and set the stack's height. Then r²SCAN+rVV10 relaxed its atoms for up to about eight steps at Γ, and r²SCAN at one other k-point lined up the sheet and the film's middle by the potentials at their atoms. The insulator's edges are medians over 6 cells of the glass alone, which PET-MAD quenched and r²SCAN relaxed. They are from PBE0 with 1/ε∞ of exact exchange, in one snapshot of PET-MAD's zero-point and 300 K vibrations. The sheet is cut from the 2H crystal, as r²SCAN+rVV10 relaxes that. Its edges are the free sheet's in HSE06, each moved as spin–orbit coupling moves r²SCAN's. The code is our DFT code, but for the crystal, the spin–orbit shifts and the glass's ε∞, which are VASP's. The optical permittivity is from r²SCAN in VASP.", "check_against_measurements": {"summary": "This method failed its check, against 20 barriers for holes by photoemission on MoS₂ and WS₂ of one or more layers. A change of insulator was 1.31 eV off (root mean square), where 0.5 was allowed and predicting no change gives 1.28. The values were 1.0 eV off, and the worst, one each of TiO₂ and ZnO, 2.5 eV. Three changes of channel on silica were 0.95 eV off, against 0.57. Six conduction edges by internal photoemission were from 0.4 eV too low to 1.4 eV too high. These figures are from before hydrogen was tethered to the anions in the melt. The channel's gap, which the barrier for electrons subtracts, is unchecked, as are the density, the permittivity and the bonds.", "properties": {}}, "caveats": ["The barriers rest on the dipoles of the film's faces, which the potential and the assumed amount of hydrogen set, and the standard errors leave that out. The potential feels no long-range field, and nothing keeps a film unpolarised. So a stack's barriers are for the film's middle, between faces whose own can differ by 2 eV. An insulator that is grown on a sheet may meet it quite differently, and its screening of the sheet's gap isn't included.", "A stack has a gap if r²SCAN gives it over 0.3 eV at its one k-point. The others are averaged in, and the mean is unsound if they are the majority.", "By our own rule, a cell is partly crystallised if its cations' strongest Bragg peak is over half a perfect crystal's. Glassy ones have 0.15 to 0.4 of it, and some lie between.", "The hybrid's gaps of these glasses can miss those of real films by about 2 eV either way. Silica's is 9.9 eV against a measured 8.9 (Afanas'ev and Stesmans, 2000).", "The quick quench leaves defects in some films, such as molecules of water, or silicon with under four anions."], "percent_of_stacks_with_a_gap": 100.0, "channel_gap_ev": 1.763, "values": {"electron_barrier_ev": 3.051, "hole_barrier_ev": 0.302, "insulator_gap_ev": 5.115, "density_g_cm3": 6.003, "optical_permittivity": 4.311}, "standard_errors_of_sampling": {"electron_barrier_ev": 0.103, "hole_barrier_ev": 0.081, "insulator_gap_ev": 0.123, "density_g_cm3": 0.082, "optical_permittivity": 0.052}, "standard_deviation_between_stacks_ev": 0.244, "with_the_glass_edges_from": {"r2scan": {"electron_barrier_ev": 2.487, "hole_barrier_ev": -0.47}, "hse06": {"electron_barrier_ev": 2.793, "hole_barrier_ev": 0.193}, "dielectric_dependent_pbe0_at_rest": {"electron_barrier_ev": 3.077, "hole_barrier_ev": 0.474}}, "partly_crystallised_but_counted_with_the_rest": {"stacks": "2 of 15", "cells_of_the_glass": "3 of 6"}, "estimate_for_four_sheets": {"how": "No such stack was calculated. Four free sheets' edges are placed by the potentials at their outermost sheet's atoms, in the monolayer's line-up. They are from a 6×6 k-mesh, which can widen the gap by about 0.1 eV.", "electron_barrier_ev": 3.167, "hole_barrier_ev": 0.359, "channel_gap_ev": 1.59}, "definitions": "The barrier for holes is the channel's valence edge less the insulator's, and that for electrons is the insulator's conduction edge less the channel's. By our own rule, the glass's valence edge passes over one filled level for every 20 anions, which in oxides usually puts it 0.2 to 0.7 eV under the highest, and with nitrogen can put it further. Its conduction edge passes over up to as many empty levels that are spread over fewer than ten atoms.", "run_times": ["r²SCAN and HSE06 on the channel in our DFT code, 2 runs (3 to 12 atoms): 24 to 45 s each on 16 vCPUs (AMD EPYC, Intel Xeon).", "melt, quench and vibrations of the glass with PET-MAD, 6 runs (92 atoms): 1,781 to 1,910 s each on 4 vCPUs (AMD EPYC).", "r²SCAN relaxation of the glass in our DFT code, 6 runs (92 atoms): 167 to 620 s each on 16 vCPUs (AMD EPYC).", "levels of the glass in our DFT code, once with HSE06 and twice with dielectric-dependent PBE0, 6 runs (92 atoms): 241 to 458 s each on 16 vCPUs (AMD EPYC, Intel Xeon).", "melt and quench of the film with PET-MAD, 16 runs (119 atoms): 1,855 to 2,255 s each on 4 vCPUs (AMD EPYC).", "relaxation of the sheet on the film with PET-MAD and D3, 16 runs (155 atoms): 254 to 680 s each on 4 vCPUs (AMD EPYC).", "r²SCAN+rVV10 relaxation of the stack in our DFT code, 15 runs (155 atoms): 105 to 240 s each on 16 vCPUs (AMD EPYC, Intel Xeon).", "r²SCAN+rVV10 relaxation of the stack in our DFT code, with no result as it stopped with an error, 2 runs: 330 to 452 s each on 16 vCPUs (AMD EPYC)."]}